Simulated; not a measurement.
{"formula": "ZrNiPdAl", "space_group": "P-3m1", "property": "Bader charges", "method": {"name": "r²SCAN, with Bader's analysis of the density", "program": "our DFT code", "known_error": "In our tests on over 100 crystals, our DFT code's and VASP's mean charges of an element differed by 0.01 e in the median, and by about 0.3 e at most, in perchlorates, where our DFT code's match a calculation with all the electrons."}, "notes": ["Sites are numbered by element in the order of the structure's list, and are given only where an element's atoms differ by 0.05 e or more.", "A Bader charge is not an oxidation state: in a salt it's usually smaller, and in an alloy it also counts how the atoms share the space.", "Our own script averages the atoms' charges, and gives any maximum of the density on a bond between two like atoms of a non-metal or metalloid to those atoms.", "Electrons between the atoms, as in an electride, count as an atom's unless the density has a maximum there."], "structure": {"cell": {"a": 4.173, "c": 8.381}, "sites": [["Zr", "2d", "1/3", "2/3", 0.2318], ["Ni", "2d", "1/3", "2/3", 0.9214], ["Pd", "2d", "1/3", "2/3", 0.5924], ["Al", "1a", 0, 0, 0], ["Al", "1b", 0, 0, 0.5]], "relaxed_in": "r²SCAN", "starting_structure": "a calculated one from the Open Quantum Materials Database"}, "values": {"mean_charges_e": {"Zr": 1.69, "Ni": -1.55, "Pd": -1.72, "Al": 1.58}, "charges_of_unlike_sites_e": {"Al1": 1.45, "Al2": 1.72}, "mean_basin_volumes_Å3": {"Zr": 13.9, "Ni": 18.3, "Pd": 22.6, "Al": 8.4}}, "ground_state": {"method": "r²SCAN", "program": "our DFT code", "energy_above_hull_meV_per_atom": 9, "magnetic_order": "none"}, "run_times": {"this_property": ["Our DFT code, r²SCAN single point with Bader charges (8 atoms, 882 k-points): 31 s on 4 vCPUs (AMD EPYC)."]}}